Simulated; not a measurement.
{"formula": "VPd9Al2", "space_group": "P4/mmm", "property": "magnetic ground state among collinear orders", "method": {"name": "r²SCAN", "program": "dft", "known_error": "On metals of V to Ni other than oxides and halides in our tests, it told rightly whether a magnet has a net moment or is an antiferromagnet in 82 of 96, made strong magnets' net moments 14% too large on average, and gave moments to 13 of 22 that have no magnetic order. Its competing phases and elements may have used any of our builds. Put on one zero, their energies agreed within 0.13 meV per atom in nine of ten, but about one magnetic run in fifty ended in another state."}, "notes": ["The moments are spins alone, and a site's is that within a sphere whose radius is about 0.4 of its atom's shortest bond.", "Plain r²SCAN's moments in the antiferromagnetic metals that we tested were about right where the measured ones are large, but 1 to 2 μB too high where those are about 2 μB or less. Plain r²SCAN also gives moments, small or large, to many metals that have no magnetic order."], "caution": "Some of these results are doubtful; see the notes after them.", "values": {"magnetic_order": "antiferromagnetic", "kind_of_order_is_decided_in_this_method": true, "net_moment_μB_per_formula_unit": 0.0, "site_moments_μB": {"V": [1.33, -1.33]}, "list_of_orders": [{"order": "the ground state's order (spins opposed in all of the V–V pairs at 3.87 Å and none at 11.62 Å)", "energy_meV_per_magnetic_atom": -37}, {"order": "spins opposed in all of the V–V pairs at 3.87 Å and all at 11.62 Å", "energy_meV_per_magnetic_atom": -37}, {"order": "parallel spins", "energy_meV_per_magnetic_atom": 0}, {"order": "spins opposed in none of the V–V pairs at 3.87 Å and all at 11.62 Å", "energy_meV_per_magnetic_atom": 7.4}]}, "structure": {"cell": {"a": 3.867, "c": 11.619}, "sites": [["V", "1a", 0, 0, 0], ["Pd", "1c", 0.5, 0.5, 0], ["Pd", "2e", 0, 0.5, 0.5], ["Pd", "2h", 0.5, 0.5, 0.3319], ["Pd", "4i", 0, 0.5, 0.1643], ["Al", "2g", 0, 0, 0.3384]], "relaxed_in": "r²SCAN", "starting_structure": "a calculated one, made by putting other elements into a structure from the Materials Project or the Crystallography Open Database and relaxing it with the learned potential PET-OMat"}, "ground_state": {"method": "r²SCAN", "program": "dft", "energy_above_hull_meV_per_atom": 16}, "notes_on_the_results": {"notes": ["By their coarse meshes of k-points, the list's energies can be several meV off.", "Spins are opposed in all of the V–V pairs at 3.87 Å and in none at 5.47 Å. The spins form alternating (110) layers, 2.7 Å apart.", "This is the lowest state found from seven collinear starts. The list's distances and energies, per V, are from rougher runs with fewer k-points, on the structure relaxed from parallel spins. With the two compared states relaxed and with the full k-points, this state lies 39 meV per V below parallel spins. The list leaves out further states, from +23 up."]}}